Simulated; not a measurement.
{"formula": "Ba4ZrV3O12", "space_group": "C2", "property": "orbital make-up of the electronic states", "method": {"name": "r²SCAN+U (U = 1 eV on V), with Löwdin's projections of the states", "program": "our DFT code", "known_error": "In our tests on eleven compounds of Cr to Ni, VASP's U, which acts on other orbitals than our DFT code's, gave the d states 1 to 9 points more of the valence edge, in one made the lowest empty state another band's, and moved the d states' centre up by up to 0.4 eV and the anion's p down by up to 0.6 in the five where those were compared, while another choice of orbitals often changes a share by 10 to 60% of itself."}, "notes": ["Our DFT code projects the states on free atoms' orbitals, made orthogonal by Löwdin's method, and our own script averages over energy, so counts and shares are approximate.", "A shell's centre is the mean energy of the middle 80% of its filled states, over all its element's atoms, and its marks are the means around their 10% and 90% points. Its count includes its share of the bonds, so a formally empty shell has one too.", "What a shell has below the lowest energy that is counted, as in the 2s bands of N, O and F, is left out, so its count can be short.", "Energies are from the valence-band top, and states are counted down to −12 eV, or −17 for Ba 5p. A shell may have gaps between its marks, so its centre is a mean and needn't be a level. Weight in a distant band can pull a mark far out, and the centre too.", "The U lowers the filled states of the shell that it acts on and raises the empty ones, so these figures depend on its size.", "The shares of the highest filled and the lowest empty state are means over any states that are degenerate with them. Those within 0.3 eV can differ, since a flatter band nearby can outweigh that state.", "The rest of the states lies in shells that aren't named, such as most elements' outer s, or in no orbital, as between the atoms. Most metals' empty p shells aren't projected on, so their neighbours' counts and shares take in part of that weight.", "The empty d shell of Ba is projected on for the shares, and not for the counts.", "The d shell of Ba is wide enough to take in part of the neighbours' states, so its weight in the filled states can be too high.", "These states are calculated without spin–orbit coupling, which would split Ba 5p.", "The remaining notes are on the crystal's structure and ground state.", "r²SCAN+U can choose the wrong magnetic order, or give one to a crystal that really has none.", "A U can give moments to a compound with one d electron that really has none, as it does the metal SrVO₃, and VO₂, whose ions really pair.", "With a U, an order of the d orbitals can distort a crystal far more than it really does."], "caution": "The crystal's structure or ground state is in some doubt; see the notes after the results.", "structure": {"cell": {"a": 10.052, "b": 5.797, "c": 9.961, "beta": 108.31}, "sites": [["Ba", "4c", 0.1315, 0, 0.3942], ["Ba", "4c", 0.2164, 0.4836, 0.1519], ["Zr", "2a", 0, 0.9873, 0], ["V", "2b", 0, 0.5155, 0.5], ["V", "4c", 0.0951, 0.4828, 0.7712], ["O", "4c", 0.0395, 0.7166, 0.867], ["O", "4c", 0.0437, 0.2343, 0.8737], ["O", "4c", 0.1081, 0.4869, 0.38], ["O", "4c", 0.1211, 0.7264, 0.6284], ["O", "4c", 0.1219, 0.2792, 0.6363], ["O", "4c", 0.2116, 0.9767, 0.1187]], "relaxed_in": "r²SCAN+U (U = 1 eV on V)", "starting_structure": "a calculated one from the Open Quantum Materials Database"}, "values": {"filled_shells": {"Ba 5p": {"electrons_per_atom": 5.9, "centre_eV": -12.07, "lower_mark_eV": -12.4, "upper_mark_eV": -11.0}, "Zr 4d": {"electrons_per_atom": 1.8, "centre_eV": -4.61, "lower_mark_eV": -5.7, "upper_mark_eV": -2.7}, "V 3d": {"electrons_per_atom": 2.9, "centre_eV": -3.76, "lower_mark_eV": -5.5, "upper_mark_eV": -0.3}, "O 2p": {"electrons_per_atom": 5.0, "centre_eV": -3.56, "lower_mark_eV": -5.3, "upper_mark_eV": -2.0}}, "shares_within_0.3_eV_of_the_valence_band_top_percent": {"V 3d": 65, "O 2p": 30, "Ba 5d": 2, "the rest": 2}, "shares_within_0.3_eV_of_the_conduction_band_bottom_percent": {"V 3d": 73, "O 2p": 16, "Zr 4d": 7, "Ba 5d": 2, "the rest": 2}, "shares_of_the_highest_filled_state_percent": {"V 3d": 66, "O 2p": 30, "Ba 5d": 2, "the rest": 2}, "shares_of_the_lowest_empty_state_percent": {"V 3d": 74, "O 2p": 12, "Zr 4d": 10, "Ba 5d": 3, "the rest": 2}}, "ground_state": {"method": "r²SCAN+U", "program": "our DFT code", "energy_above_hull_meV_per_atom": 44, "magnetic_order": "antiferromagnetic"}, "notes_on_the_results": {"notes": ["The highest energy at which Ba 5p holds most of the states is −11.78 eV, and the next band begins 5.85 eV above that.", "The remaining notes are on the crystal's structure and ground state.", "The crystal's relaxation began in space group R-3m with 20 atoms in the primitive cell, and didn't keep that symmetry.", "The lowest calculated mixture of competing phases rests on the fitted energy of V, with which that metal's compounds are usually off by 0.1 eV for each of its atoms, and seldom by over 0.3. Alloys and other metal-rich compounds of V are left out in r²SCAN+U, and one of them might lower the mixture.", "Against the structure on which the magnetic orders were first compared, the lowest one's relaxation strains the crystal by up to 1.2% and shifts atoms by up to 0.11 Å.", "The electrons with a U may settle in several states, and this is the lowest that a search found in this cell."]}, "run_times": {"this_property": ["Our DFT code, r²SCAN+U single point with density of states, 2 runs (40 atoms, 108 k-points, 600-point k-mesh for the density of states, spin-polarised): 17 to 22 min each on 16 vCPUs (AMD EPYC).", "Of these, the runs added for the analysis of the shells (methods run: r²SCAN+U) used 4.5 vCPU-hours.", "Of these, the runs added for the analysis of the band edges (methods run: r²SCAN+U) used 5.9 vCPU-hours.", "A calculation may also rest on runs that weren't added for it."]}}